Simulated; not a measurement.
{"formula": "La4Ni2Pd", "space_group": "Cc", "property": "Bader charges", "method": {"name": "r²SCAN, with Bader's analysis of the density", "program": "our DFT code", "known_error": "In our tests on over 100 crystals, our DFT code's and VASP's mean charges of an element differed by 0.01 e in the median, and by about 0.3 e at most, in perchlorates, where our DFT code's match a calculation with all the electrons."}, "notes": ["Sites are numbered by element in the order of the structure's list, and are given only where an element's atoms differ by 0.05 e or more.", "A Bader charge is not an oxidation state: in a salt it's usually smaller, and in an alloy it also counts how the atoms share the space.", "Our own script averages the atoms' charges, and gives any maximum of the density on a bond between two like atoms of a non-metal or metalloid to those atoms.", "Electrons between the atoms, as in an electride, count as an atom's unless the density has a maximum there."], "structure": {"cell": {"a": 8.667, "b": 14.329, "c": 7.212, "beta": 126.78}, "sites": [["La", "4a", 0, 0.0253, 0], ["La", "4a", 0.0231, 0.4662, 0.8333], ["La", "4a", 0.086, 0.2698, 0.1881], ["La", "4a", 0.2359, 0.1893, 0.8078], ["Ni", "4a", 0.272, 0.0878, 0.4544], ["Ni", "4a", 0.359, 0.3466, 0.1264], ["Pd", "4a", 0.2711, 0.3705, 0.6772]], "relaxed_in": "r²SCAN", "starting_structure": "a calculated one from the Alexandria database"}, "values": {"mean_charges_e": {"La": 1.09, "Ni": -1.42, "Pd": -1.51}, "charges_of_unlike_sites_e": {"La1": 1.05, "La2": 1.06, "La3": 1.15, "La4": 1.09, "Ni1": -1.52, "Ni2": -1.32}, "mean_basin_volumes_Å3": {"La": 25.2, "Ni": 24.6, "Pd": 29.3}}, "ground_state": {"method": "r²SCAN", "program": "our DFT code", "energy_above_hull_meV_per_atom": 37, "magnetic_order": "none"}, "run_times": {"this_property": ["Our DFT code, r²SCAN single point with Bader charges (14 atoms, 288 k-points): 97 s on 16 vCPUs (Intel Xeon)."]}}